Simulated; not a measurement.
{"formula": "La8MgAl2", "space_group": "Immm", "property": "plasma frequency and Fermi velocity", "method": {"name": "r²SCAN", "program": "The DFT code and BoltzTraP2 26.3.1", "known_error": "In our tests on 28 metals, its plasma frequencies missed the measured ones by 13% in the median and were mostly too high, most of all in the magnets Fe and FeSn, at 1.7 and 2.6 times the measured."}, "notes": ["BoltzTraP2 interpolated the bands from 5546 irreducible k-points. The sums over the Fermi surface are at 300 K, without spin–orbit coupling. The plasma frequency is Drude's, unscreened. All electrons are taken to have one mean free path λ, which isn't calculated. Correlations that make electrons heavier are left out."], "values": {"plasma_frequency_eV": 2.41, "rms_fermi_velocity_1e5_m_per_s": 2.3, "resistivity_times_mean_free_path_1e-16_ohm_m2": 21.4, "lowest_plasma_frequency_eV": 2.31, "highest_plasma_frequency_eV": 2.55, "resistivity_times_mean_free_path_along_best_axis_1e-16_ohm_m2": 18.9, "resistivity_times_mean_free_path_along_worst_axis_1e-16_ohm_m2": 23.8}, "structure": {"cell": {"a": 5.164, "b": 8.971, "c": 15.316}, "sites": [["La", "4g", 0, 0.3358, 0], ["La", "4i", 0, 0, 0.155], ["La", "8l", 0, 0.2176, 0.3449], ["Mg", "2b", 0, 0.5, 0.5], ["Al", "4j", 0.5, 0, 0.3018]], "relaxed_in": "r²SCAN", "starting_structure": "a calculated one from the Alexandria database"}, "ground_state": {"method": "r²SCAN", "program": "dft", "energy_above_hull_meV_per_atom": 66, "magnetic_order": "none"}, "notes_on_the_results": {"notes": ["The plasma frequency is 2.55 eV along c, 2.37 along b and 2.31 along a, with a root mean square of 2.41. On their own k-mesh, these sums have 1.35 states per eV and atom at the Fermi level.", "The resistivity times λ is 18.9 × 10⁻¹⁶ Ω m² along c, 22.0 along b and 23.8 along a, with a harmonic mean of 21.4."]}, "run_times": {"this_property": ["r²SCAN single point with band energies, 15 runs (11 atoms, 135 k-points): from 12 s (bands at 50 k-points) to 61 s (bands at 1,387 k-points) on 16 vCPUs, summing to 9.2 min.", "BoltzTraP2, band interpolation and Boltzmann transport, 5 runs (11 atoms, 10 bands): from 3 s (50 irreducible k-points) to 20 s (1,874 irreducible k-points) on 4 vCPUs (AMD EPYC), summing to 34 s.", "BoltzTraP2, band interpolation and Boltzmann transport (11 atoms, 10 bands, 5,546 irreducible k-points): 2.0 min on 32 vCPUs (AMD EPYC).", "Together these used 3.6 vCPU-hours."]}}